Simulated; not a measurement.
{"formula": "BaZrAs2", "space_group": "R3m", "property": "electric field gradients and quadrupole couplings", "method": {"name": "r²SCAN+rVV10", "program": "dft", "known_error": "In our tests on 74 crystals, 83 quadrupole couplings of various elements lay typically 10% from the measured ones, and within 25% four times in five, though small ones can be far off."}, "notes": ["The gradients are for atoms at rest. Vzz is the tensor's principal value of largest size. A coupling is the size of eQVzz/h, for the isotope's tabulated quadrupole moment Q (Stone, IAEA, INDC(NDS)-0833, 2021). A site's number counts its element's sites in the structure's order."], "caution": "Some of these results are doubtful; see the notes after them.", "values": {"sites": {"Ba": {"Vzz_1e21_V_per_m2": -16.5, "asymmetry": 0.0, "isotope": "137Ba", "quadrupole_coupling_size_MHz": 93.9, "highest_NQR_line_MHz": 46.9}, "Zr": {"Vzz_1e21_V_per_m2": -2.63, "asymmetry": 0.0, "isotope": "91Zr", "quadrupole_coupling_size_MHz": 11.2, "highest_NQR_line_MHz": 3.35}, "As1": {"Vzz_1e21_V_per_m2": -0.21, "asymmetry": 0.0, "Vzz_axis": "along c", "isotope": "75As", "quadrupole_coupling_size_MHz": 1.56, "highest_NQR_line_MHz": 0.779}, "As2": {"Vzz_1e21_V_per_m2": 0.06, "asymmetry": 0.0, "Vzz_axis": "along c", "isotope": "75As", "quadrupole_coupling_size_MHz": 0.453, "highest_NQR_line_MHz": 0.227}}}, "structure": {"cell": {"a": 4.046, "c": 22.658}, "sites": [["Ba", "3a", 0, 0, 0], ["Zr", "3a", 0, 0, 0.1708], ["As", "3a", 0, 0, 0.5699], ["As", "3a", 0, 0, 0.7701]], "relaxed_in": "r²SCAN+rVV10", "starting_structure": "a calculated one from the Alexandria database"}, "ground_state": {"method": "r²SCAN+rVV10", "program": "dft", "energy_above_hull_meV_per_atom": 57, "magnetic_order": "none"}, "notes_on_the_results": {"notes": ["At As1, a coarser mesh of k-points changes the gradient by 9%.", "At As2, a coarser mesh of k-points changes the gradient by 37%.", "By Löwdin's projections, As1's p orbital along the axis of Vzz holds 1.30 electrons, and the two across it 1.32 each on average; As2's p orbital along the axis of Vzz holds 1.31 electrons, and the two across it 1.32 each on average. These counts move charge from anions to cations, so they compare only between sites with like neighbours, and to about 0.03 electron. In our tests an imbalance of under 0.2 electron followed the gradient poorly.", "At Ba and Zr, a coarser mesh of k-points may change the gradient by up to a quarter, or by 0.04 × 10²¹ V/m² where it is small.", "The remaining notes are on the crystal's structure and ground state.", "The crystal lies 57 meV per atom above another structure of this formula, one from Alexandria in space group R-3m."]}, "run_times": {"this_property": ["r²SCAN+rVV10 single point with electric field gradients, 2 runs (4 atoms): 9 s (4,000 k-points) and 18 s (10,800 k-points) on 16 vCPUs (AMD EPYC).", "r²SCAN+rVV10 single point (4 atoms, 2,646 k-points): 18 s on 16 vCPUs (Intel Xeon).", "Together these used 12 vCPU-minutes."]}}